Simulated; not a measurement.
{"fragment": "SiH2Cl2", "formula": "SiH2Cl2", "face": "PtSi(011)", "about": "Part of a network of reactions for the thermal atomic layer deposition of PtSi on itself. The slab was cut from the crystal at rev-vdW-DF2's lattice (a = 5.657, b = 3.626, c = 5.967 Å), and is 8.2 Å thick, with its lowest 50% of atoms held and Si outermost. In rev-vdW-DF2 it had the lowest surface energy of 37 endings of 9 low-index faces that aren't polar, each in its smallest cell, at chemical potentials midway between those of the film's equilibria with its two neighbouring solids. In rev-vdW-DF2's tests of this slab with Cl, CO and an adatom, a finer k-mesh than the energies' moved an energy of adsorption by up to 0.02 eV (1.4%), and more held layers by 0.11 eV (9.7%), where the percentages are of those energies' mean size.", "method": "Plane-wave PAW DFT. rev-vdW-DF2 made the structures and vibrations, from starts that learned potentials proposed, and r²SCAN+rVV10, optB88-vdW and RPBE are single points on those structures. optB88-vdW is close kin to rev-vdW-DF2, so their agreement shows little, and RPBE has no dispersion, so it binds large fragments too weakly. A star marks what is adsorbed. Each fragment is alone in its cell on a clean face, where a film that grows is crowded and rough. Energies are electronic, with no zero-point energy unless they say so. The slab is Pt48Si48, with its lowest 48 atoms held, in a cell of 1.58 nm² by 27.5 Å, with a dipole correction. Its k-mesh is 2×2 shifted for structures and 2×2 shifted for energies, which are extrapolated from a Gaussian smearing of 0.2 eV. Each energy had a search for lower electronic states. rev-vdW-DF2's also tested for a magnet, and the other methods have spin only where it found one. Free molecules and solids were relaxed in rev-vdW-DF2 too, in cells and meshes of their own, and each method has one cutoff for them and the slab. Atoms count as bonded within 1.22 times the sum of their covalent radii plus 0.1 Å, and hollows of different stacking aren't told apart. Wavenumbers are with the slab held still, so by the reduced mass the stretch of a bond to one of its atoms is too low, by up to about half where that atom is much the lighter.", "search": "The learned potential PET-MAD relaxed 112 starts, which were made by bringing the free molecule down onto the face, so a form that lies behind a barrier isn't among them. It then tried 64 changes to the lowest. Another learned potential relaxed 144 more starts. DFT relaxed 5 of the proposed structures.", "known_errors": ["Against 9 binding energies of H, O and small molecules on Ru, Rh and Ir, derived from measurements, the mean absolute error was 0.33 eV (29% of the mean size) in rev-vdW-DF2, 0.49 (43%) in r²SCAN+rVV10, 0.33 (29%) in optB88-vdW and 0.29 (25%) in RPBE. In rev-vdW-DF2, all of them were too strong. RPBE's error is mostly that of NH₃ and two alkanes, which it binds too weakly or not at all. In rev-vdW-DF2, 7 differences between them of over 0.2 eV (0.61 on average) were 25% off, and 100% had the right sign. So rev-vdW-DF2 missed our pass mark (0.2 eV and 25%, with differences under 50% off and 85% right in sign). Trends between faces are barely tested. No measured case had a halogen, a precursor or a large ligand, or was on Mo or a compound.", "A random 75 early fragments were searched again, about three times as hard and from another seed. In rev-vdW-DF2 that found a state over 0.1 eV lower (3% of a mean formation energy) in 6 of them, by at most 0.8 eV. The larger ones among them had had about 50 to 65 starts on PET-MAD, where later ones have 112."], "adsorption_energy_eV": {"reaction": "SiH2Cl2(g) → SiH2Cl2*", "rev-vdW-DF2": -0.36, "r²SCAN+rVV10": -0.4, "optB88-vdW": -0.46, "RPBE": 0.22, "range": "0.68 eV, 189% of their mean size (0.10 eV without RPBE)", "signs": "differ, but only by RPBE's"}, "formation_energy_eV": {"reaction": "2 HCl(g) + SiH4(g) → SiH2Cl2* + 2 H2(g)", "rev-vdW-DF2": -1.95, "r²SCAN+rVV10": -2.07, "optB88-vdW": -2.1, "RPBE": -1.2, "range": "0.90 eV, 49% of their mean size (0.15 eV without RPBE)", "signs": "agree"}, "desorption": {"about": "Whole, by detailed balance with an ideal gas, assuming that every collision sticks with no barrier, on 15 sites a nm². It may react sooner. The adsorbate's atoms vibrate harmonically on a rigid slab, with imaginary modes and those under 50 cm⁻¹ raised to that, which understates the entropy of what is loosely bound.", "°C": [200, 300, 400], "rev-vdW-DF2_zero_point_change_on_adsorbing_eV": 0.01, "free_energy_of_adsorption_at_10_Pa_eV": {"rev-vdW-DF2": [0.8, 1.02, 1.25], "r²SCAN+rVV10": [0.75, 0.98, 1.2], "optB88-vdW": [0.7, 0.92, 1.15]}, "log10_rate_constant_per_s": {"rev-vdW-DF2": [12.4, 12.9, 13.2], "r²SCAN+rVV10": [11.9, 12.5, 12.8], "optB88-vdW": [11.3, 12.0, 12.4], "range": [1.1, 0.9, 0.8]}, "unbound_at_this_structure_or_too_weakly_bound_for_a_rate_in": ["RPBE"]}, "in_rev-vdW-DF2": {"bonded": "no bond to the slab", "bonds_to_the_slab_Å": "none, and the nearest contact is 3.08 Å", "own_bonds_Å": {"Cl1–Si2": 2.06, "Si2–H3": 1.48, "Si2–H4": 1.49, "Si2–Cl5": 2.06}, "bader_charge_e": -0.04, "bader_charges_e": {"Cl1": -0.76, "Si2": 2.74, "H3": -0.63, "H4": -0.64, "Cl5": -0.76}, "work_function_eV": {"clean": 5.07, "with_it": 4.91}, "largest_move_of_a_slab_atom_Å": 0.01, "wavenumbers_cm-1": "15 25 30 38 40 76 176 495 548 568 674 824 914 2175 2210", "poses_and_their_eV_above_it_on_the_structures_mesh": [["no bond to the slab", 0.0], ["no bond to the slab", 0.02]], "structure_Å": "Cl1 0.00 0.00 2.73; Si2 -0.34 -1.96 3.25; H3 -0.17 -2.09 4.72; H4 0.60 -2.82 2.48; Cl5 -2.26 -2.50 2.77"}, "run_times": ["a search for a fragment's poses with the learned potential PET-MAD (101 atoms): 426 s on 16 vCPUs (Intel Xeon).", "relaxations with a learned potential, and not DFT (101 atoms): 12 s on one shared H100.", "rev-vdW-DF2 relaxation of a slab, 6 runs (96 to 101 atoms): 43 to 663 s each on 16 vCPUs (AMD EPYC, Intel Xeon).", "rev-vdW-DF2 single point on a slab, with a search for lower electronic states, 3 runs (96 to 101 atoms): 36 to 480 s each on 16 vCPUs (AMD EPYC, Intel Xeon).", "r²SCAN+rVV10 single point on a slab, with a search for lower electronic states, 2 runs (96 to 101 atoms): 139 to 226 s each on 16 vCPUs (AMD EPYC).", "optB88-vdW single point on a slab, with a search for lower electronic states, 2 runs (96 to 101 atoms): 39 to 59 s each on 16 vCPUs (AMD EPYC).", "RPBE single point on a slab, with a search for lower electronic states, 2 runs (96 to 101 atoms): 25 to 71 s each on 16 vCPUs (AMD EPYC, Intel Xeon).", "rev-vdW-DF2 force constants of an adsorbate by finite differences in the DFT code (101 atoms): 772 s on 16 vCPUs (AMD EPYC)."]}